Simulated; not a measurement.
{"formula": "FrBa2Cr2F11", "space_group": "I4/mmm", "property": "magnetic ordering temperature, exchange couplings and magnons", "method": {"name": "r²SCAN+U (U = 1 eV on Cr) fit to collinear orders' energies, with a classical Monte Carlo", "program": "The DFT code and UppASD 6.0.2", "known_error": "On oxides and fluorides with a U it was mostly too low, and came within a quarter of the measured ordering temperature for 7 of 9 in our first test but only 1 of 11 in a second, where it gave 0.1 to 2 times the measured one, and it was far too high for a ferromagnetic iodide."}, "notes": ["The couplings are from the energies of collinear orders, with the relaxed crystal held. 11 runs were made, in cells of up to 32 atoms. The k-meshes have 16 to 32 points.", "The Curie–Weiss temperature is much rougher than an ordering temperature, and can have the wrong sign where couplings compete.", "A coupling's neighbours are the number of such pairs that an atom of its first site has, on average.", "With the same couplings, quantum spins S would have mean-field and Curie–Weiss temperatures (S + 1)/S times as large as these classical ones.", "With a U the couplings and magnons may still be too strong. Classical spins order too low, which can hide that in the temperature.", "The values leave out spin–orbit coupling.", "The remaining notes are on the crystal's structure and ground state.", "Nearly all the compounds of Fr from which the hull is built are copies of like elements' compounds, so a missing competing phase is likelier than usual.", "In our tests on five chlorides and bromides, the gap in r²SCAN with a U was up to 1.5 eV too narrow. We have tested no fluoride, whose gap may be several eV too narrow.", "r²SCAN+U can choose the wrong magnetic order, or give one to a crystal that really has none."], "values": {"neel_temperature_K": null, "mean_field_temperature_K": null, "curie_weiss_temperature_K": -38, "model_keeps_the_order": true, "magnon_bandwidth_meV": null, "mean_spins_with_what_they_induce_μB": {"Cr": 3.0}, "chief_couplings": [{"pair": "Cr–Cr", "distance_Å": 3.86, "neighbours": 1, "spins": "opposed", "J_meV": -9.7}, {"pair": "Cr–Cr", "distance_Å": 5.68, "neighbours": 4, "spins": "opposed", "J_meV": -0.03}, {"pair": "Cr–Cr", "distance_Å": 6.06, "neighbours": 4, "spins": "parallel", "J_meV": 0.0}, {"pair": "Cr–Cr", "distance_Å": 7.19, "neighbours": 4, "spins": "opposed", "J_meV": 0.0}]}, "structure": {"cell": {"a": 6.064, "c": 15.19}, "sites": [["Fr", "2a", 0, 0, 0], ["Ba", "4d", 0, 0.5, 0.25], ["Cr", "4e", 0, 0, 0.3728], ["F", "2b", 0, 0, 0.5], ["F", "4e", 0, 0, 0.2478], ["F", "16m", 0.2221, 0.2221, 0.3643]], "relaxed_in": "r²SCAN+U (U = 1 eV on Cr)", "starting_structure": "a guess, made by putting other elements into another crystal's structure, with its cell estimated from like compounds, by learned potentials and a fit to DFT's volumes"}, "ground_state": {"method": "r²SCAN+U", "program": "dft", "energy_above_hull_meV_per_atom": 0, "magnetic_order": "antiferromagnetic"}, "notes_on_the_results": {"notes": ["They are fitted to E = −Σ J e·e over pairs of unit vectors, so a positive J favours parallel spins. There are 4 couplings, out to 7.2 Å, which take in those of longer bonds. The fit misses the energies by 0.00 meV per spin, where those energies span 9.8 meV per spin.", "All of one atom's couplings add up to: Cr +9.78 meV. In such a sum each counts as positive where it favours this order. In the model, parallel spins lie 9.8 meV per spin above this order, with the structure held.", "In the model this order is stable against every small turn, so no spiral, canting or other order lies lower.", "In a classical Monte Carlo (UppASD) it is disordered even at a twenty-fifth of the 38 K of mean field, so no ordering temperature or magnons are given. Its couplings of over a twentieth of the strongest join the spins only into small groups."]}, "run_times": {"this_property": ["r²SCAN+U single point, 8 runs (spin-polarised): from 29 s (16 atoms, 32 k-points) to 91 s (32 atoms, 16 k-points) on 4 vCPUs (Intel Xeon), summing to 8.3 min.", "r²SCAN+U single point, 3 runs (32 atoms, 25 k-points, spin-polarised): 15 to 41 s each on 16 vCPUs, summing to 78 s.", "UppASD, classical Heisenberg Monte Carlo temperature scan with the model's ground state and spin waves (2 spins and 13 couplings per cell, supercells of some thousands of spins): 5 s on 16 vCPUs (Intel Xeon).", "Together these used 55 vCPU-minutes."]}}